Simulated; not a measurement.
{"formula": "Tb3Ru2Ge3", "space_group": "Cmcm", "property": "surface energy and work function", "of": {"face": "(0 0 1)", "terminations": ["TbGe, with Tb at 1.92 Å beneath it as cut", "Tb, with Ru at 0.43 Å beneath it as cut"]}, "method": {"name": "r²SCAN on a slab", "program": "our DFT code", "known_error": "In our r²SCAN tests, work functions were 0.2 eV too low on average and up to 0.7 (37 faces of 16 crystals), and five elements' mean surface energies within 21% of measurement; compounds' are untested."}, "notes": ["The surface stress is rough: in our test on one face of a metal, it went from 0.8 to 1.9 N/m with the mesh and the thickness.", "The cut breaks 13.0 Tb–Ge (2.94 to 3.01 Å), 13.0 Tb–Tb (3.55 to 3.77 Å), 8.7 Tb–Ru (3.25 Å) and 4.3 Ru–Ge (2.69 Å) bonds per nm², for the two new faces together.", "The slab's two sides differ, so its energy and stress are their means, and any pair of numbers is in the order of the terminations.", "The slab is bare and stoichiometric. A learned potential (PET-OMat) chose its cut and starting positions, from which r²SCAN relaxed it, with its middle held. A reconstruction may have been missed, and no other thickness was tried.", "The remaining notes are on the crystal's structure and ground state.", "Tb is calculated as trivalent, with its 4f electrons held in the core, so their moment and levels are left out. Its PAW file is pslibrary's, regenerated with an added f projector that was set by agreement with VASP."], "values": {"mean_surface_energy_J_per_m2": 1.34, "work_function_eV": [3.28, 3.02], "mean_tensile_surface_stress_averaged_over_directions_N_per_m": 1.1, "outer_atoms_move_out_from_slab_middle_A": [{"Tb": -0.01, "Ge": -0.12}, {"Tb": -0.07}]}, "structure": {"cell": {"a": 4.248, "b": 10.872, "c": 13.965}, "sites": [["Tb", "4c", 0, 0.1457, 0.25], ["Tb", "8f", 0, 0.4206, 0.1126], ["Ru", "8f", 0, 0.286, 0.5817], ["Ge", "4c", 0, 0.8339, 0.25], ["Ge", "8f", 0, 0.118, 0.0405]], "relaxed_in": "r²SCAN", "starting_structure": "a calculated one from the Materials Project", "slab": {"atoms": 16, "thickness_A": 14.0, "surface_cell": {"a": 4.25, "b": 5.84, "gamma": 68.7}}}, "ground_state": {"method": "r²SCAN", "program": "our DFT code", "energy_above_hull_meV_per_atom": 18, "magnetic_order_without_4f_moments": "none"}, "run_times": {"this_property": ["The learned potential PET-OMat, first guess at the structure, which DFT may not use (16 atoms): 11 s on 4 vCPUs (AMD EPYC).", "The learned potential PET-OMat, screening and relaxations of candidate slabs, 4 runs: from 37 s (at most 112 atoms, 1 face) to 3.3 min (at most 112 atoms, 13 faces) on 16 vCPUs, summing to 5.6 min.", "Our DFT code, r²SCAN relaxation in a fixed cell, 3 runs (cell with vacuum): from 41 s (32 atoms, 27 k-points, 5 steps) to 2.9 min (80 atoms, 12 k-points, 7 steps) on 16 vCPUs (Intel Xeon), summing to 4.3 min.", "Our DFT code, r²SCAN single point, 6 runs: from 35 s (16 atoms, 169 k-points, cell with vacuum) to 2.4 min (80 atoms, 20 k-points, cell with vacuum) on 16 vCPUs (Intel Xeon), summing to 7.5 min.", "Together these used 4.7 vCPU-hours.", "These runs were for 3 cuts of its faces together."]}}